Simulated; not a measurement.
{"formula": "Ag3Sc3SnSe8", "space_group": "R-3m", "property": "electric field gradients and quadrupole couplings", "method": {"name": "r²SCAN", "program": "dft", "known_error": "In our tests on 74 crystals, 83 quadrupole couplings of various elements lay typically 10% from the measured ones, and within 25% four times in five, though small ones can be far off."}, "notes": ["The gradients are for atoms at rest. Vzz is the tensor's principal value of largest size. A coupling is the size of eQVzz/h, for the isotope's tabulated quadrupole moment Q (Stone, IAEA, INDC(NDS)-0833, 2021). A site's number counts its element's sites in the structure's order.", "Spin–orbit coupling is left out, which can move the gradients at and beside Sn. In our tests it moved some heavy elements' by next to nothing, and Bi's in Bi₂Se₃ by over half.", "The remaining notes are on the crystal's structure and ground state.", "r²SCAN puts Cu's and Ag's filled d levels too high, so such a compound's gap is typically 0.6 to 1.1 eV too narrow, and can close."], "caution": "Some of these results are doubtful; see the notes after them.", "values": {"sites": {"Ag": {"Vzz_1e21_V_per_m2": 1.28, "asymmetry": 0.39}, "Sc": {"Vzz_1e21_V_per_m2": -0.62, "asymmetry": 0.48, "Vzz_axis": "towards a neighbouring Se", "isotope": "45Sc", "quadrupole_coupling_size_MHz": 3.31, "highest_NQR_line_MHz": 0.692}, "Sn": {"Vzz_1e21_V_per_m2": -2.91, "asymmetry": 0.0}, "Se1": {"Vzz_1e21_V_per_m2": 1.59, "asymmetry": 0.0}, "Se2": {"Vzz_1e21_V_per_m2": 13.1, "asymmetry": 0.12}}}, "structure": {"cell": {"a": 7.81, "c": 19.923}, "sites": [["Ag", "9d", 0.5, 0, 0.5], ["Sc", "9e", 0.5, 0, 0], ["Sn", "3a", 0, 0, 0], ["Se", "6c", 0, 0, 0.2582], ["Se", "18h", 0.1678, 0.8322, 0.589]], "relaxed_in": "r²SCAN", "starting_structure": "a calculated one from the Alexandria database"}, "ground_state": {"method": "r²SCAN", "program": "dft", "energy_above_hull_meV_per_atom": 41, "magnetic_order": "none"}, "notes_on_the_results": {"notes": ["At Ag, Sn, Se1 and Se2, a coarser mesh of k-points may change the gradient by up to a quarter, or by 0.04 × 10²¹ V/m² where it is small."]}, "run_times": {"this_property": ["r²SCAN single point with electric field gradients, 2 runs (15 atoms): 13 s (320 k-points) and 17 s (8×8×8 k-mesh) on 16 vCPUs (AMD EPYC)."]}}